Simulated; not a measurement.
{"formula": "KBH4", "space_group": "P4_2/nmc", "property": "point defect", "of": {"defect": "Sr on K's site"}, "method": {"name": "HSE06 supercell at one k-point, with the atoms held where r²SCAN left them after a search in PBEsol, and corrected for its size", "program": "VASP 6.6.1, with our DFT code for the band gap and the permittivities, and pydefect 0.10.1 for the correction"}, "notes": ["Charges from +1 to −1 were calculated, in a supercell of 96 atoms whose images lie 11.4 Å apart. There, at one mean-value k-point, away from Γ, VASP relaxed eleven defect structures with PBEsol, and then, with r²SCAN, the best at each charge that the defect held. A relaxation stops, often at its first step in the second functional, once it is predicted to gain under 4 meV more in the first or 8 meV in the second, and that gain is counted. One that runs out of steps may have up to 50 meV left. The size correction (after Kumagai and Oba) uses a static permittivity of 4.2 to 4.6 by axis.", "Only the nearest neighbours are listed, so longer bonds may be left out.", "The remaining notes are on the crystal's structure and ground state.", "The gap in r²SCAN is typically 20 to 30% too narrow, by our tests."], "caution": "Some of these results are doubtful; see the notes after them.", "values": {"host_band_gap_eV": 7.4, "stable_charges": [1, 0], "transition_levels": [{"charges": "+1/0", "above_valence_band_eV": null, "below_conduction_band_eV": null}]}, "structure": {"origin_choice": 2, "cell": {"a": 4.676, "c": 6.555}, "sites": [["K", "2a", 0.75, 0.25, 0.75], ["B", "2b", 0.75, 0.25, 0.25], ["H", "8g", 0.25, 0.5362, 0.6423]], "relaxed_in": "r²SCAN", "starting_structure": "a measured one, of the deuterated compound, from the Crystallography Open Database"}, "ground_state": {"method": "r²SCAN", "program": "our DFT code", "energy_above_hull_meV_per_atom": 0, "magnetic_order": "none"}, "notes_on_the_results": {"notes": ["VASP then ran HSE06 on three of the defect's structures and on the perfect cell, with the atoms held. Those are the states that were stable in r²SCAN or might become so, and the hybrid hasn't tested any other charge. The valence-band top is the perfect cell's highest level, moved by r²SCAN's step from its k-point to the true top, and the gap of 7.4 eV is HSE06's by our DFT code.", "A carrier is widely spread in the hybrid. In so small a cell its exchange with itself and the size correction then make its level too deep, so that isn't settled.", "As the Fermi level rises through the gap, the defect's charge goes from +1 to 0. (+1/0) isn't settled, and came out 6.67 eV above the valence-band top and 0.73 eV below the conduction-band bottom. No negative state was found to be stable in the gap (though the crossing (0/−1) lies only 0.16 eV inside the conduction band).", "Counting from the valence-band top, the study from r²SCAN's energies, in the same gap, has (+1/0) at 6.80 eV.", "At a charge of +1, it has 12 H at 2.55 to 2.60 Å and 6 B at 3.05 to 3.10 Å, where K had 12 H at 2.76 to 2.79 Å and 6 B at 3.28 to 3.31 Å. At a charge of 0, with one unpaired electron and 33% of the atoms' spin on one Sr, it has 12 H at 2.57 to 2.63 Å and 6 B at 3.06 to 3.14 Å, where K had 12 H at 2.76 to 2.79 Å and 6 B at 3.28 to 3.31 Å.", "At a charge of 0 a carrier has a wide orbital, which in so small a cell gains up to 0.11 eV too much by exchange with itself, so it may be bound that much less.", "At a charge of −1 the extra electrons spread widely from each of the search's usual starting structures that settled in PBEsol, whose conduction band lies too low. So four distorted starting structures were relaxed again at a k-point where that band lies 0.42 eV higher. None gave a settled structure with those electrons localised in the gap. A DX centre isn't ruled out.", "HSE06 often makes so wide a gap too narrow, by a few tenths of an eV or, in the widest, by over 2 eV, so levels may lie further from one edge or both than is given, and one just inside the true gap may be missed."], "on_the_method": {"known_error": "Twenty donors' levels were 0.13 eV from measured ones on average, but the eight deeper than 0.1 eV were 0.3 off and the worst 1.2."}}, "run_times": {"this_property": ["Our DFT code, r²SCAN single point (12 atoms, 64 k-points): 6 s on 4 vCPUs (AMD EPYC).", "Our DFT code, HSE06 single point with band energies (12 atoms, 32 k-points, bands at 2 k-points): 12 s on 16 vCPUs (AMD EPYC).", "Our DFT code, r²SCAN single point with band energies (12 atoms, 180 k-points, bands at 4 k-points): 8 s on 4 vCPUs (AMD EPYC).", "Our DFT code, r²SCAN DFPT Γ-point phonons, permittivity and Born charges with their ground state (12 atoms, 64 k-points, further k-points of its own for the field's response): 12 s on 16 vCPUs (AMD EPYC).", "pydefect, finite-size charge corrections, 14 runs: 2 s each on 4 vCPUs, summing to 28 s.", "Its runs, timed or not, include those on the perfect crystal, and the semilocal search for the defect's structures."]}}